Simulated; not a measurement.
{"formula": "RbCl", "space_group": "Fm-3m", "property": "relaxed structure and ground state", "method": {"name": "BEEF-vdW", "program": "VASP 6.6.1", "in_general": "The crystal is relaxed with density functional theory in VASP, a plane-wave PAW code, using BEEF-vdW, a nonlocal van der Waals functional that was trained on molecules, solids and surfaces, with spin. DFT starts from a learned potential's guess (PET-MAD or PET-OMat) where that lies near the starting structure, and from the starting structure too where the guess goes far. A few collinear magnetic orders are tried wherever a moment survives, and the relaxation keeps the starting symmetry unless such an order lowers it. All this is at 0 K, for perfectly ordered crystals, without zero-point energy, spin–orbit coupling or a Hubbard U. VASP gives the energies, forces and stresses, and our own optimiser moves the atoms and the cell, with the stress corrected for the finite cutoff."}, "structure": {"cell": {"a": 6.764}, "sites": [["Rb", "4a", 0, 0, 0], ["Cl", "4b", 0.5, 0.5, 0.5]], "relaxed_in": "BEEF-vdW", "starting_structure": "a measured one from the Crystallography Open Database", "before_relaxation": {"space_group": "Fm-3m", "cell": {"a": 6.579}, "sites": [["Rb", "4a", 0, 0, 0], ["Cl", "4b", 0.5, 0.5, 0.5]]}}, "values": {"volume_Å3_per_atom": 38.68, "density_g_per_cm3": 2.6, "formation_energy_eV_per_atom": -2.13, "band_gap_eV": 4.85, "least_direct_gap_eV": 4.85, "magnetic_order": "none"}, "measured": ["Measured at an unlisted temperature: a = 6.579 Å (source paper unknown; COD 9009736). That cell is probably in the old kX units, and so may be 0.2% too short. The relaxed volume is 8.7% larger."], "notes_on_the_results": {"notes": ["Relaxed RbCl: space group Fm-3m, 2 atoms in the primitive cell, 38.68 Å³ per atom, 2.60 g/cm³", "Neighbours: Rb has 6 Cl at 3.38 Å [RbCl₆ octahedron]. Cl has 6 Rb at 3.38 Å.", "Formation energy: −2.130 eV per atom, from bcc Rb (space group Im-3m) and Cl₂ molecules.", "Magnetism: no moments survive from a start with parallel spins.", "Band gap (BEEF-vdW): 4.85 eV, direct, at Γ."]}, "run_times": {"this_calculation": ["VASP, BEEF-vdW single point (2 atoms, 4×4×4 k-mesh, spin-polarised, light settings): 64 s on 16 vCPUs (AMD EPYC).", "The learned potential PET-OMat, finite-difference Hessian to precondition DFT's relaxation, 2 runs (2 atoms): 8 s each on 4 vCPUs (AMD EPYC).", "VASP, BEEF-vdW relaxation, 2 runs (2 atoms, 3 steps): 31 s (4×4×4 k-mesh) and 41 s (7×7×7 k-mesh) on 16 vCPUs (AMD EPYC).", "VASP, BEEF-vdW single point with band energies (2 atoms, 5×5×5 k-mesh, bands at 49 k-points): 27 s on 16 vCPUs (AMD EPYC).", "Together these used 45 vCPU-minutes."]}}